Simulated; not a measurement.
{"formula": "Cs5CuP2", "space_group": "P6_3/mmc", "property": "band gap", "method": {"name": "HSE06, without phonons or spin–orbit coupling, but for the values that name the coupling", "program": "dft", "known_error": "In our tests on 80 compounds of Cu or Ag, HSE06 missed the measured gap by 0.35 eV on average, and was usually too narrow."}, "values": {"band_gap_eV": 0.76, "gap_type": "indirect", "valence_top_at": "M", "conduction_bottom_at": "Γ", "least_direct_gap_eV": 1.19, "least_direct_gap_at": "Γ", "band_gap_with_spin_orbit_eV": 0.76}, "structure": {"cell": {"a": 6.096, "c": 19.053}, "sites": [["Cs", "2c", "1/3", "2/3", 0.25], ["Cs", "4e", 0, 0, 0.1476], ["Cs", "4f", "1/3", "2/3", 0.0496], ["Cu", "2d", "1/3", "2/3", 0.75], ["P", "4f", "1/3", "2/3", 0.6336]], "relaxed_in": "r²SCAN+rVV10", "starting_structure": "a calculated one, made by putting other elements into a structure from the Materials Project or the Crystallography Open Database and relaxing it with the learned potential PET-OMat"}, "ground_state": {"method": "r²SCAN+rVV10", "program": "dft", "energy_above_hull_meV_per_atom": 0, "band_gap_eV": 0.23, "magnetic_order": "none"}, "notes_on_the_results": {"notes": ["Spin–orbit coupling doesn't change the gap in r²SCAN on this structure, and so is taken not to change HSE06's."]}, "run_times": {"this_property": ["HSE06 single point with band energies (16 atoms, 50 k-points, bands at 5 k-points): 48 s on 32 vCPUs (Intel Xeon).", "r²SCAN single point, 2 runs (16 atoms): 14 s (32 k-points) and 28 s (72 k-points) on 4 vCPUs (Intel Xeon).", "r²SCAN single point with band energies, 2 runs (16 atoms, 50 k-points): 7 s (bands at 26 k-points) and 8 s (bands at 44 k-points) on 16 vCPUs (AMD EPYC).", "r²SCAN single point with band energies (16 atoms, 50 k-points, bands at 10 k-points): 42 s on 4 vCPUs (Intel Xeon).", "r²SCAN+SOC single point with band energies (16 atoms, 50 k-points, with a search for the band edges over many further k-points): 15 s on 16 vCPUs (AMD EPYC).", "Together these used 39 vCPU-minutes.", "Of these, the runs added for a study of the band edges with spin–orbit coupling (methods run: r²SCAN, r²SCAN+SOC) used 14 vCPU-minutes.", "A calculation may also rest on runs that weren't added for it."]}}